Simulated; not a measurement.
{"formula": "Mg2GeO4", "space_group": "Imma", "property": "spin–orbit splittings at the band edges", "method": {"name": "r²SCAN with spin–orbit coupling", "program": "dft", "known_error": "In our tests on 11 semiconductors with no atom heavier than tellurium, r²SCAN's split-off energies were typically 5% under the measured ones (in Carrier and Wei, arXiv:cond-mat/0403409), while its gaps are usually too narrow, and its spin splittings have had only one test against measurement (Sakano et al., arXiv:1205.3005)."}, "notes": ["The bands, and so the gap, were made self-consistent with spin–orbit coupling, with no atom moved.", "The crystal has an inversion, which with time reversal keeps every level twofold, so no band's spins are split.", "Coordinates of k are in the reciprocal axes of the conventional cell.", "The remaining notes are on the crystal's structure and ground state.", "The gap in r²SCAN is typically 20 to 30% too narrow, by our tests."], "structure": {"cell": {"a": 5.891, "b": 5.871, "c": 8.355}, "sites": [["Mg", "4c", 0.25, 0.25, 0.25], ["Mg", "4e", 0, 0.25, 0.6396], ["Ge", "4a", 0, 0, 0], ["O", "8h", 0, 0.0141, 0.2208], ["O", "8i", 0.2221, 0.25, 0.0007]], "relaxed_in": "r²SCAN", "starting_structure": "a guess, made by putting other elements into another crystal's structure, and relaxing or resizing it with learned potentials"}, "values": {"r²SCAN_gap_without_the_coupling_eV": 3.8, "r²SCAN_gap_with_the_coupling_eV": 3.81, "valence_top_at": "near k = (0, 0, 0.5)", "conduction_bottom_at": "Γ", "valence_spin_splitting_meV": 0, "valence_spin_splitting_coefficient_α_eV_Å": 0, "conduction_spin_splitting_meV": 0, "conduction_spin_splitting_coefficient_α_eV_Å": 0}, "measured": ["Measured on Mg2GeO4 (spinel, Fd-3m): optical gap 5.1 eV (film, spectroscopic ellipsometry)."], "ground_state": {"method": "r²SCAN", "program": "dft", "energy_above_hull_meV_per_atom": 52, "magnetic_order": "none"}, "notes_on_the_results": {"notes": ["Without the coupling, neither edge is a threefold level that lies clear of the other bands, so no split-off energy is given.", "The remaining notes are on the crystal's structure and ground state.", "The crystal lies 52 meV per atom above another structure of this formula, a measured one (COD 9010486) in space group Fd-3m."]}, "run_times": {"this_property": ["r²SCAN+SOC single point with band energies (14 atoms, 72 k-points, with a search for the band edges over many further k-points): 9 s on 16 vCPUs (AMD EPYC)."]}}